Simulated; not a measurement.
{"material": "ZrO2 with Si on 6.25% of the cation sites, with the dopants in quasi-random arrangement 2, stress-free", "series": ["ZrO2 with 2 Si on cation sites, in a cell of 32 formula units, stress-free: the dopants' arrangement changes", "ZrO2 with 2 X on cation sites, in a cell of 32 formula units, with the dopants in quasi-random arrangement 2, stress-free: the element X changes", "ZrO2 with n Si on cation sites, in a cell of 32 formula units, with the dopants in quasi-random arrangement 2, stress-free: the number n changes"], "method": "Plane-wave PAW DFT in our DFT code, with static nuclei, in a neutral periodic cell of 32 formula units, Zr30Si2O64. Structures were searched with the learned potential PET-MAD, which also proposed the steps, and relaxed on r²SCAN+rVV10's forces at the k-point (¼, ¼, ¼). Values in r²SCAN, PBEsol and LDA are each relaxed again in that functional, on its own lattice, and HSE06's are single points on the r²SCAN+rVV10 structures. Energies, gaps and charges are taken on four k-points that include Γ, after a search for lower electronic states, which also tries spin in the main method, and in the others if the gap is narrow. A gap is between the last filled and the first empty level there, a defect's included. The smooth cutoff is centred at 570 eV, or 510 eV in HSE06. The cell's edges are free and its angles held, but for the monoclinic phase's own. The polar phase's long axis is a, its polar and spacer layers alternate along b, and its polar axis is c. Space groups are those of the pure oxides. Each phase was tested for a plateau by relaxing its atoms further, towards 0.001 eV/Å, and then its cell if they moved, and any fall of over 0.5 meV per formula unit was kept. The cations are in one fixed quasi-random arrangement. Coordinations are Hoppe's effective ones, with their weighted bond lengths. The search for the tetragonal phase leans against forms in which Hf and Zr lose their eighth bond, and of two searches for a sevenfold phase, one that keeps it whole is preferred to one that half collapses. Two cells' levels are lined up by the mean electrostatic potential at their O atoms. There is no vibrational, surface or interface energy.", "known_errors": ["The checks against measurements give mean differences, for r²SCAN+rVV10 unless another method is named. Our marks were set beforehand. A value's is in brackets, and changes between compositions or stresses have to be within 50% of their size, with 80% going the right way.", "The polar phase's lattice constants, against measured ones of HfO2 with Ce, Y or Zr and of ZrO2: 0.6% off on 16 values (mark 1%). This met our marks.", "The HSE06 gap, against a film of Hf0.5Zr0.5O2: 6% too high on 1 value (mark 10%). This met our marks.", "The tetragonal phase's energy over the monoclinic's at 0 K, against the heats of that change in hot HfO2 and ZrO2: 28% too high on 2 values (mark 30%); the change is 98% off. This missed our marks.", "Whether the dopants with which one lab found a high remanent polarisation (Y, La, Sr, Ba, Nd, Sm and Er) favour polar over monoclinic HfO2, at 6.25%, more than those with a low one (Al, Ga, In, Mg, Co and Ni): 42 of 42 pairs go the right way. This met our marks. The order within either group wasn't tested.", "Which way HfO2's phases move with more Y, Sr, Ba, Mg or Ce, against experiment: 5 of 6 go the right way. This met our marks. The wrong one is Mg's.", "Other dopants weren't checked, nor the effects of vacancies or strain.", "VASP's r²SCAN+rVV10 differs by 6% on 23 energies (of 36 meV per formula unit on average).", "In undoped crystals, on 33 energies (of 47 meV per formula unit on average), the differences from the RPA are 6% for r²SCAN+rVV10, 33% for r²SCAN, 13% for PBEsol, 35% for LDA and 50% for HSE06.", "A doped cell's stress-free phases are searched twice, the second time harder. So a lower form may remain.", "Another quasi-random arrangement of the dopants changed 84 energies between phases by 24% on average, and 28 meV per formula unit at most."], "doubts": ["Some of these results are doubtful; see the notes after them."], "energy_over_the_polar_phase_meV_per_formula_unit": {"monoclinic (P2₁/c)": {"r²SCAN+rVV10": -34.4, "r²SCAN": -52.1, "PBEsol": -49.7, "LDA": -35.2, "HSE06": -67.7, "methods_agree_on_the_sign": "yes"}, "antipolar orthorhombic (Pbca)": {"r²SCAN+rVV10": 7.6, "r²SCAN": 10.4, "PBEsol": 13.3, "LDA": 11.7, "HSE06": 13.6, "methods_agree_on_the_sign": "yes"}, "tetragonal (P4₂/nmc)": {"r²SCAN+rVV10": -30.2, "r²SCAN": -30.2, "PBEsol": -25.4, "LDA": -33.5, "HSE06": -30.2, "methods_agree_on_the_sign": "yes"}}, "lowest_of_these": {"r²SCAN+rVV10": "monoclinic", "r²SCAN": "monoclinic", "PBEsol": "monoclinic", "LDA": "monoclinic or tetragonal (within 2 meV)", "HSE06": "monoclinic"}, "changes": {"from": "ZrO2 with Si on 6.25% of the cation sites, stress-free", "the polar phase's own energy, in meV per formula unit": {"r²SCAN+rVV10": 8.6, "r²SCAN": 11.6, "PBEsol": 7.3, "LDA": 4.2, "HSE06": 12.3, "methods_agree_on_the_sign": "yes"}, "the monoclinic (P2₁/c) phase's energy over the polar phase's, in meV per formula unit": {"r²SCAN+rVV10": -6.6, "r²SCAN": -8.7, "PBEsol": -8.2, "LDA": -6.1, "HSE06": -10.5, "methods_agree_on_the_sign": "yes"}, "the antipolar orthorhombic (Pbca) phase's energy over the polar phase's, in meV per formula unit": {"r²SCAN+rVV10": -15.0, "r²SCAN": -22.0, "PBEsol": -8.0, "LDA": -2.0, "HSE06": -23.5, "methods_agree_on_the_sign": "too close to tell"}, "the tetragonal (P4₂/nmc) phase's energy over the polar phase's, in meV per formula unit": {"r²SCAN+rVV10": 11.2, "r²SCAN": 4.8, "PBEsol": 7.8, "LDA": 16.2, "HSE06": 1.3, "methods_agree_on_the_sign": "too close to tell"}, "the polar phase's gap, in eV": {"r²SCAN+rVV10": -0.06, "r²SCAN": -0.07, "PBEsol": -0.08, "LDA": -0.1, "HSE06": -0.09, "methods_agree_on_the_sign": "yes"}, "the polar phase's last filled and first empty levels, in eV": {"HSE06": [0.06, -0.03]}}, "phases": {"polar orthorhombic (Pca2₁)": {"search": "PET-MAD relaxed 67 starts, of which 67 kept this phase, and r²SCAN+rVV10 refined 5.", "r²SCAN+rVV10": {"a_b_c_A": [5.267, 5.045, 5.072], "volume_per_cation_site_A3": 33.69, "by_element": {"Si": {"coordination": 4.8, "bond_A": 1.758, "bader_charge_e": 3.29}, "Zr": {"coordination": 6.5, "bond_A": 2.136, "bader_charge_e": 2.69}, "O": {"coordination": 3.1, "bond_A": 2.088, "bader_charge_e": -1.36}}, "mean_anion_shifts_from_fluorite_A": {"tetragonal_along_a": 0.376, "polar_along_c": 0.199, "antipolar_along_c": 0.258}, "rms_shift_from_the_pure_phase_A": 0.23}, "r²SCAN": {"a_b_c_A": [5.286, 5.054, 5.085]}, "PBEsol": {"a_b_c_A": [5.252, 5.035, 5.06]}, "LDA": {"a_b_c_A": [5.202, 5.002, 5.022]}, "gap_eV": {"r²SCAN+rVV10": 4.23, "r²SCAN": 4.26, "PBEsol": 3.7, "LDA": 3.67, "HSE06": 5.34}}, "monoclinic (P2₁/c)": {"search": "PET-MAD relaxed 75 starts, of which 75 kept this phase, and r²SCAN+rVV10 refined 8.", "r²SCAN+rVV10": {"a_b_c_A": [5.336, 5.124, 5.172], "angles_deg": [90.0, 90.0, 97.9], "volume_per_cation_site_A3": 35.02, "by_element": {"Si": {"coordination": 4.4, "bond_A": 1.7, "bader_charge_e": 3.29}, "Zr": {"coordination": 6.6, "bond_A": 2.137, "bader_charge_e": 2.69}, "O": {"coordination": 3.1, "bond_A": 2.084, "bader_charge_e": -1.36}}}, "r²SCAN": {"a_b_c_A": [5.351, 5.138, 5.182], "angles_deg": [90.0, 90.0, 97.9]}, "PBEsol": {"a_b_c_A": [5.316, 5.112, 5.173], "angles_deg": [90.0, 90.0, 98.2]}, "LDA": {"a_b_c_A": [5.263, 5.071, 5.143], "angles_deg": [90.0, 90.0, 98.3]}, "gap_eV": {"r²SCAN+rVV10": 4.15, "r²SCAN": 4.16, "PBEsol": 3.61, "LDA": 3.59, "HSE06": 5.28}, "last_filled_and_first_empty_levels'_shifts_from_the_polar_phase_eV": {"HSE06": [-0.01, -0.07]}}, "antipolar orthorhombic (Pbca)": {"search": "PET-MAD relaxed 67 starts, of which 67 kept this phase, and r²SCAN+rVV10 refined 4.", "r²SCAN+rVV10": {"a_b_c_A": [5.211, 5.065, 5.081], "volume_per_cation_site_A3": 33.53, "by_element": {"Si": {"coordination": 4.0, "bond_A": 1.671, "bader_charge_e": 3.29}, "Zr": {"coordination": 6.7, "bond_A": 2.146, "bader_charge_e": 2.69}, "O": {"coordination": 3.1, "bond_A": 2.084, "bader_charge_e": -1.36}}}, "r²SCAN": {"a_b_c_A": [5.221, 5.08, 5.095]}, "PBEsol": {"a_b_c_A": [5.2, 5.053, 5.07]}, "LDA": {"a_b_c_A": [5.161, 5.015, 5.029]}, "gap_eV": {"r²SCAN+rVV10": 3.83, "r²SCAN": 3.83, "PBEsol": 3.33, "LDA": 3.35, "HSE06": 4.99}, "last_filled_and_first_empty_levels'_shifts_from_the_polar_phase_eV": {"HSE06": [0.23, -0.12]}}, "tetragonal (P4₂/nmc)": {"search": "PET-MAD relaxed 83 starts, of which 83 kept this phase, and r²SCAN+rVV10 refined 2.", "r²SCAN+rVV10": {"a_b_c_A": [5.216, 5.077, 5.081], "volume_per_cation_site_A3": 33.64, "by_element": {"Si": {"coordination": 4.4, "bond_A": 1.698, "bader_charge_e": 3.31}, "Zr": {"coordination": 6.4, "bond_A": 2.139, "bader_charge_e": 2.69}, "O": {"coordination": 3.0, "bond_A": 2.081, "bader_charge_e": -1.37}}, "rms_shift_from_the_pure_phase_A": 0.28, "share_of_Hf_and_Zr_with_eight_bonds_of_those_that_vacancies_allow": 0.67}, "r²SCAN": {"a_b_c_A": [5.245, 5.089, 5.092]}, "PBEsol": {"a_b_c_A": [5.198, 5.067, 5.072]}, "LDA": {"a_b_c_A": [5.13, 5.029, 5.035]}, "gap_eV": {"r²SCAN+rVV10": 4.53, "r²SCAN": 4.53, "PBEsol": 4.01, "LDA": 4.03, "HSE06": 5.68}, "last_filled_and_first_empty_levels'_shifts_from_the_polar_phase_eV": {"HSE06": [-0.19, 0.15]}}, "non-polar orthorhombic (Pbcn)": {"search": "PET-MAD relaxed 27 starts, of which 0 kept this phase, and r²SCAN+rVV10 refined 2.", "not_found": "In r²SCAN+rVV10 it relaxed to a structure nearer to the tetragonal phase. It ended 0.22 Å rms from the pure tetragonal phase, with 0 atoms over 0.7 Å from its sites, and 9% of the way to the polar phase. That end lies at +7.3 meV per formula unit from the polar phase."}}, "r²SCAN+rVV10_structure_of_the_polar_phase": {"cell_A": [[10.534, 0.0, 0.0], [0.0, 10.09, 0.0], [0.0, 0.0, 10.145]], "fractional_positions": {"Si": "0.0154 0.0034 0.0148; 0.9734 0.2717 0.2829", "Zr": "0.0148 0.0182 0.4791; 0.9779 0.2332 0.7477; 0.0122 0.4955 0.0057; 0.0146 0.5158 0.5122; 0.9873 0.7399 0.2469; 0.0007 0.7625 0.7667; 0.2360 0.0076 0.2339; 0.2248 0.0029 0.7415; 0.2684 0.2414 0.0057; 0.2667 0.2443 0.4956; 0.2360 0.5001 0.2579; 0.2320 0.5027 0.7492; 0.2600 0.7318 0.9966; 0.2621 0.7472 0.4963; 0.5106 0.0001 0.9979; 0.5106 0.0064 0.4955; 0.4916 0.2395 0.2487; 0.4824 0.2412 0.7473; 0.5194 0.5059 0.9954; 0.5165 0.5094 0.5007; 0.4863 0.7372 0.2446; 0.4835 0.7403 0.7459; 0.7427 0.0035 0.2439; 0.7289 0.0063 0.7441; 0.7682 0.2380 0.0028; 0.7616 0.2413 0.4966; 0.7387 0.5073 0.2511; 0.7416 0.5113 0.7501; 0.7654 0.7467 0.9990; 0.7696 0.7471 0.5039", "O": "0.1427 0.1052 0.0848; 0.0993 0.1640 0.3422; 0.1316 0.1461 0.6153; 0.0660 0.0873 0.8672; 0.0667 0.3776 0.1933; 0.1858 0.4156 0.4377; 0.0666 0.4055 0.6802; 0.1771 0.3918 0.9248; 0.1374 0.6250 0.1307; 0.1121 0.6468 0.3800; 0.1421 0.6440 0.6310; 0.1088 0.6233 0.8816; 0.0689 0.8936 0.1390; 0.1764 0.9128 0.4029; 0.0718 0.9012 0.6413; 0.1743 0.8604 0.8757; 0.3928 0.1072 0.1245; 0.3594 0.1081 0.3695; 0.3840 0.1082 0.6203; 0.3434 0.1062 0.8723; 0.3212 0.3377 0.1799; 0.4350 0.3429 0.4240; 0.3187 0.3416 0.6727; 0.4330 0.3402 0.9269; 0.3892 0.5999 0.1245; 0.3633 0.6086 0.3740; 0.3864 0.6090 0.6223; 0.3626 0.6019 0.8735; 0.3199 0.8422 0.1633; 0.4299 0.8436 0.4149; 0.3248 0.8502 0.6590; 0.4262 0.8390 0.9197; 0.6420 0.1374 0.1255; 0.6151 0.1399 0.3736; 0.6321 0.1460 0.6225; 0.5946 0.1344 0.8754; 0.5804 0.4009 0.1716; 0.6832 0.4080 0.4243; 0.5694 0.4096 0.6786; 0.6882 0.4071 0.9261; 0.6395 0.6391 0.1219; 0.6159 0.6417 0.3717; 0.6399 0.6421 0.6226; 0.6139 0.6422 0.8719; 0.5733 0.9023 0.1718; 0.6856 0.9119 0.4257; 0.5680 0.9033 0.6673; 0.6783 0.9045 0.9203; 0.8929 0.0806 0.0880; 0.8713 0.1311 0.3482; 0.8825 0.1045 0.6068; 0.8285 0.1391 0.8453; 0.8388 0.3260 0.1914; 0.9378 0.3482 0.4242; 0.8215 0.3492 0.6634; 0.9321 0.3401 0.9234; 0.8885 0.5978 0.1315; 0.8653 0.6104 0.3809; 0.8926 0.6170 0.6334; 0.8664 0.6176 0.8816; 0.8178 0.8320 0.1773; 0.9265 0.8563 0.4085; 0.8246 0.8448 0.6799; 0.9361 0.8729 0.9319"}}, "notes_on_the_results": {"doubts": ["The cell that is listed as tetragonal is so only on average. It has distorted with the cell's own period, and only 67% of the Hf and Zr that could have eight bonds keep them. An undistorted tetragonal phase would lie higher."]}, "run_times": ["one phase's search with PET-MAD, and its r²SCAN+rVV10 relaxations in our DFT code, 5 runs (96 atoms): 426 to 592 s each on 4 vCPUs (AMD EPYC).", "one phase's search with PET-MAD, and its r²SCAN+rVV10 relaxations in our DFT code, 5 runs (96 atoms): 308 to 619 s each on 8 vCPUs (AMD EPYC, Intel Xeon).", "tighter r²SCAN+rVV10 relaxations of the phases in our DFT code, 4 runs (96 atoms): 51 to 124 s each on 8 vCPUs (AMD EPYC, Intel Xeon).", "r²SCAN+rVV10 single points in our DFT code, with a search for lower electronic states and Bader charges (96 atoms): 1,734 s on 8 vCPUs (Intel Xeon).", "the phases, bands and saddle relaxed again in r²SCAN, in our DFT code, with steps from PET-MAD (96 atoms): 4,040 s on 8 vCPUs (AMD EPYC).", "tighter r²SCAN relaxations of the phases in our DFT code (96 atoms): 174 s on 8 vCPUs (AMD EPYC).", "r²SCAN single points in our DFT code, with a search for lower electronic states (96 atoms): 974 s on 8 vCPUs (Intel Xeon).", "the phases, bands and saddle relaxed again in PBEsol, in our DFT code, with steps from PET-MAD (96 atoms): 1,472 s on 8 vCPUs (Intel Xeon).", "tighter PBEsol relaxations of the phases in our DFT code (96 atoms): 141 s on 8 vCPUs (AMD EPYC).", "PBEsol single points in our DFT code, with a search for lower electronic states (96 atoms): 125 s on 8 vCPUs (AMD EPYC).", "the phases, bands and saddle relaxed again in LDA, in our DFT code, with steps from PET-MAD (96 atoms): 1,976 s on 8 vCPUs (Intel Xeon).", "tighter LDA relaxations of the phases in our DFT code (96 atoms): 321 s on 8 vCPUs (Intel Xeon).", "LDA single points in our DFT code, with a search for lower electronic states (96 atoms): 165 s on 8 vCPUs (Intel Xeon).", "HSE06 single points in our DFT code, with a search for lower electronic states (96 atoms): 2,239 s on 16 vCPUs (Intel Xeon)."]}